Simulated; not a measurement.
{"formula": "LiBaPuS3", "space_group": "P2_1/m", "property": "band gap", "method": {"name": "HSE06, without phonons or spin–orbit coupling", "program": "dft", "known_error": "We have no test on such magnets, and in our tests on four magnetic dioxides of actinides HSE06 missed the measured gap by 0.3 eV on average."}, "notes": ["HSE06 with spin–orbit coupling isn't set up here for magnets.", "Spin–orbit coupling, which is left out, splits a partly filled f shell, and may change this gap markedly.", "The remaining notes are on the crystal's structure and ground state.", "A partly filled 5f shell has several states in r²SCAN, and a calculation can end in one that is up to 0.1 eV per atom above the lowest, with another gap and another ranking of the magnetic orders.", "r²SCAN puts the filled 5f levels of plutonium too high and the empty ones too low, so the real gap may be much wider than r²SCAN's.", "The ground state's two gaps alone don't show whether spin–orbit coupling has inverted the bands.", "r²SCAN+rVV10 can choose the wrong magnetic order, or give one to a crystal that really has none."], "caution": "The crystal's structure or ground state is in some doubt; see the notes after the results.", "structure": {"cell": {"a": 8.564, "b": 4.146, "c": 8.847, "beta": 103.75}, "sites": [["Li", "2e", 0.0861, 0.25, 0.0907], ["Ba", "2e", 0.1886, 0.25, 0.7401], ["Pu", "2e", 0.6694, 0.25, 0.6626], ["S", "2e", 0.1169, 0.25, 0.366], ["S", "2e", 0.5546, 0.25, 0.3367], ["S", "2e", 0.8016, 0.25, 0.98]], "relaxed_in": "r²SCAN+rVV10", "starting_structure": "a calculated one from the Alexandria database"}, "values": {"band_gap_eV": 1.62, "gap_type": "direct", "valence_top_at": "Γ", "conduction_bottom_at": "Γ", "least_direct_gap_eV": 1.62, "band_gap_with_spin_orbit_eV": null}, "ground_state": {"method": "r²SCAN+rVV10", "program": "dft", "energy_above_hull_meV_per_atom": 12, "band_gap_eV": 0.51, "band_gap_with_spin_orbit_eV": 0.31, "magnetic_order": "ferromagnetic", "kind_of_order_is_decided_in_this_method": false}, "notes_on_the_results": {"notes": ["Both edges belong to the majority spin.", "HSE06 was started in more than one way, since it can stay in whichever state of an open shell it begins with.", "The run that is given began from a filling of the orbitals that a search in PBEsol+U had found, with a U on the d or f orbitals in its semilocal first stage alone.", "It ends 0.8 meV per atom below the state that HSE06 reaches from r²SCAN+rVV10's moments alone, on the same structure.", "Its run allowed the orbitals less symmetry than the structure, which wasn't relaxed in that state.", "If they have broken that symmetry, a distortion would probably widen the gap, and an edge may lie at only some of the k-points that the structure makes equivalent.", "Another state of the electrons lies only 0.8 meV per atom above this one in HSE06, and has a gap of about 1.4 eV, so the result hangs on a very small difference in energy.", "The remaining notes are on the crystal's structure and ground state.", "The ground state's moments on plutonium are the spins alone, without the orbital moments that spin–orbit coupling brings. The real moments on plutonium, and their order, may be quite different, or they may vanish.", "The magnetic order is undecided, since the lowest states are too close to rank with confidence.", "The gap depends on the order: in r²SCAN+rVV10 and on the same k-points, another state, with opposed spins and no net moment, has a gap that is 0.07 eV wider."]}, "run_times": {"this_property": ["HSE06 single point with band energies, 2 runs (12 atoms, 30 k-points, bands at 9 k-points, spin-polarised): 8.9 to 24 min each on 16 vCPUs (Intel Xeon).", "PBEsol+U single point, 2 runs (12 atoms, 12 k-points, spin-polarised): 19 to 25 s each on 4 vCPUs (Intel Xeon).", "PBEsol+U search for the lowest filling of the orbitals (12 atoms, 12 k-points, spin-polarised, light settings): 2.6 min on 4 vCPUs (Intel Xeon).", "Together these used 9.0 vCPU-hours."]}}